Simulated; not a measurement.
{"film": "amorphous SiOCN with 11% H", "gas": "H₂", "method": "Plane-wave PAW DFT in VASP 6.6.1, at Γ, in fixed periodic cells with one neutral molecule or atom of the gas. The learned potential PET-MAD-S 1.6, with D3, proposed the sites and paths, and chose the optimiser's steps. Any structure here was then relaxed on r²SCAN+rVV10's own forces, with a cutoff of 400 eV and VASP's standard PAW datasets for most non-metals. Those settings also gave the vibrations, and leave multiple bonds such as N₂'s about 1% too long. Energies are single points at those structures, with more accurate datasets and a cutoff of 600 eV, in r²SCAN+rVV10, rev-vdW-DF2, PBE0-D3(BJ) and r²SCAN. The last lacks long-range dispersion, and any of them may prefer another site or path than the first's. Spin is assumed to be absent. Energies have no zero-point or thermal term, unless they say so.", "cells": "The film is modelled by 5 periodic cells, with no surface, which were chosen from 12 for a low energy and a wide gap. Each was built from chosen groups, with no dangling bond, by Wooten, Winer and Weaire's bond switching on our own rough springs, at a chosen 2.25 g/cm³, so its chemistry is assumed, and a deposited film has more defects. The learned potential PET-MAD-S 1.6 then relaxed each, with or without a brief anneal, and kept whichever of 40 or more local disturbances lowered it, and r²SCAN+rVV10 relaxed it to zero stress. This case tried 5 of them, with their atoms relaxed again in VASP.", "check_against_measurements": "This case has no verdict of its own. r²SCAN+rVV10's medians, with zero-point energy, were compared with measurements by marks that were set beforehand. For He, Ne, H₂, O₂, Ar and N₂ in plain, melt-quenched amorphous SiO₂ they're 0.07 eV from silica glass's heats of solution on average, and five bind too strongly. That passes the mark of 0.1 eV, but is 64% of their mean size, so it shows little more than that they're small. SiO₂ of ordinary density that was built by bond switching does the same.", "known_errors": "These are in r²SCAN+rVV10, with percentages of the values' mean size. A case's cells scatter by 0.12 eV (33%) on average, as a standard deviation, so a median of five is itself rough. In cells of 22 films, nearly all of light elements, eight k-points, relaxing at the final settings, or single points in a second code (our DFT code) each moved the value by at most 0.006 eV (under 2%) on average, as did eight copies of the cell with one molecule, in the learned potential. A harder search from another seed found a site more than 0.05 eV lower in 1 of 30 cells, by 0.38 eV (57% of that one).", "film_alone": {"atoms_in_a_cell": {"Si": 40, "O": 40, "N": 18, "C": 10, "H": 14}, "density_g_per_cm3": 2.34, "median_gap_at_Γ_eV": {"r²SCAN+rVV10": 4.68, "rev-vdW-DF2": 4.05, "PBE0-D3(BJ)": 6.46, "r²SCAN": 4.78}}, "definitions": "A cell's energy of solution is that of moving one molecule or atom from the vacuum to the lowest site found in that cell, and is negative where it binds. The gas has to stay whole, with no new covalent bond, though it may bind to a metal's ion, and H₂O, NH₃, HF and H₂ to any cation. The potential relaxed it from dozens of starts in each cell, and r²SCAN+rVV10 from the lowest few of those. A real film also has rare sites that cells so small lack, which could hold the first of a gas more tightly. The gas's vibrations are harmonic, with the film held. One whose force constant is negative or under 0.05 eV/Å² is listed as soft, and is raised to that wherever it's used. The film's strain energy is that of its atoms as they stand, with the gas taken away, minus the relaxed film's. Two of the film's atoms count as bonded up to 0.33 Å beyond their covalent radii's sum, but not a metal to a metal, Si or Ge, nor two cations that only share an edge. A bond is listed as broken or made only if their distance also changes by more than 0.5 Å.", "cells_with_a_value": 5, "free_gas_in_r²SCAN+rVV10": {"bonds_Å": [0.742], "wavenumbers_per_cm": [4400]}, "median_energy_of_solution_eV": {"r²SCAN+rVV10": -0.14, "rev-vdW-DF2": -0.15, "PBE0-D3(BJ)": -0.16, "r²SCAN": -0.05}, "methods_with_dispersion_agree": {"on_the_sign": true, "spread_eV": 0.02, "as_a_percent_of_r²SCAN+rVV10's": 14}, "r²SCAN+rVV10's_median_with_the_gas's_zero-point_energy_eV": -0.08, "by_cell": {"cell 1": {"energy_above_the_free_gas_eV": {"r²SCAN+rVV10": -0.14, "rev-vdW-DF2": -0.15, "PBE0-D3(BJ)": -0.16, "r²SCAN": -0.05}, "r²SCAN+rVV10": {"zero-point_energy_above_the_free_gas's_eV": 0.07, "gas's_wavenumbers_per_cm": ["soft", 180, 200, 260, 380, 4330], "gas's_bonds_Å": [0.748], "nearest_contacts_Å": "H···H 2.34, H···O 2.58, H···O 2.74, H···H 2.94, H···H 2.96, H···O 3.10", "gas's_Bader_charge": 0.0, "from_its_centre_to_the_untouched_film's_nearest_atom_Å": 2.33, "film's_largest_move_Å": "H 0.03", "film's_strain_energy_eV": 0.0, "film's_bonds_changed": "none", "gas's_atoms_from_its_centre_Å": "H 0.10 0.29 -0.22; H -0.10 -0.29 0.22", "film's_atoms_within_4_Å_of_that_centre": "H 0.77 1.21 1.83; O 1.02 1.92 -1.98; O -0.72 -2.87 -0.45; H 0.92 -1.47 -2.45; H -2.87 -1.06 -0.38; N 0.67 2.05 2.39; O -2.07 0.51 2.48; O -1.82 2.68 1.30; O 3.02 -1.64 1.10; H 2.42 2.63 0.67; Si -0.30 3.26 1.64; Si -2.99 -0.74 2.10; N 3.04 2.17 0.00; C -3.67 -0.93 0.37; Si 0.56 -3.57 -1.27; O -2.03 -1.98 2.58; Si 2.56 2.39 -1.63; C 0.94 -2.52 -2.79; O 1.68 -3.54 -0.10; H 1.35 -1.93 3.15"}}, "cell 2": {"energy_above_the_free_gas_eV": {"r²SCAN+rVV10": -0.14, "rev-vdW-DF2": -0.16, "PBE0-D3(BJ)": -0.17, "r²SCAN": -0.05}, "r²SCAN+rVV10": {"zero-point_energy_above_the_free_gas's_eV": 0.05, "gas's_wavenumbers_per_cm": ["soft", 120, 150, 250, 270, 4330], "gas's_bonds_Å": [0.748], "nearest_contacts_Å": "H···H 2.40, H···H 2.58, H···H 2.71, H···O 2.97, H···N 3.14, H···O 3.26", "gas's_Bader_charge": 0.0, "from_its_centre_to_the_untouched_film's_nearest_atom_Å": 2.55, "film's_largest_move_Å": "H 0.04", "film's_strain_energy_eV": 0.0, "film's_bonds_changed": "none", "gas's_atoms_from_its_centre_Å": "H 0.07 -0.08 -0.36; H -0.07 0.08 0.36", "film's_atoms_within_4_Å_of_that_centre": "H 2.44 0.13 -0.73; H 0.79 -2.32 0.73; H -0.76 1.95 -1.94; O -3.19 0.38 -0.56; O -0.01 0.01 -3.32; N 0.48 -3.27 0.52; N 0.21 -2.61 -2.21; N 3.28 -0.01 -1.28; Si -0.50 -3.46 -0.85; C -1.62 1.90 -2.62; O -2.04 -2.95 -0.89; Si -0.69 -1.50 -3.30; N 2.18 -0.61 2.93; Si -2.94 0.71 -2.14; H 2.94 -0.13 2.45; O -0.32 -0.36 3.86"}}, "cell 3": {"energy_above_the_free_gas_eV": {"r²SCAN+rVV10": -0.14, "rev-vdW-DF2": -0.15, "PBE0-D3(BJ)": -0.16, "r²SCAN": -0.05}, "r²SCAN+rVV10": {"zero-point_energy_above_the_free_gas's_eV": 0.05, "gas's_wavenumbers_per_cm": ["soft", 140, 160, 210, 310, 4340], "gas's_bonds_Å": [0.747], "nearest_contacts_Å": "H···H 2.58, H···O 2.85, H···H 2.92, H···O 2.96, H···H 2.96, H···O 3.13", "gas's_Bader_charge": 0.0, "from_its_centre_to_the_untouched_film's_nearest_atom_Å": 2.63, "film's_largest_move_Å": "H 0.05", "film's_strain_energy_eV": 0.0, "film's_bonds_changed": "none", "gas's_atoms_from_its_centre_Å": "H -0.17 0.31 0.11; H 0.17 -0.31 -0.11", "film's_atoms_within_4_Å_of_that_centre": "H -2.56 -0.65 -0.01; H -1.64 -0.46 -2.45; O 1.18 -0.41 -2.77; H -2.56 -0.25 1.69; O 2.57 -0.80 1.84; O 2.47 -2.13 -0.45; O 0.51 2.01 -2.58; C -3.05 -0.89 0.94; O 0.79 -2.63 2.11; Si 0.13 0.66 -3.41; Si 3.36 -1.10 0.47; Si 1.53 -1.42 2.92; O 3.56 0.30 -0.33; N -1.48 0.11 -3.28; O -2.75 2.31 0.83; O 0.80 -0.17 3.65; O -2.82 1.80 -1.91"}}, "cell 4": {"energy_above_the_free_gas_eV": {"r²SCAN+rVV10": -0.13, "rev-vdW-DF2": -0.15, "PBE0-D3(BJ)": -0.16, "r²SCAN": -0.05}, "r²SCAN+rVV10": {"zero-point_energy_above_the_free_gas's_eV": 0.05, "gas's_wavenumbers_per_cm": ["soft", "soft", 190, 210, 300, 4340], "gas's_bonds_Å": [0.747], "nearest_contacts_Å": "H···H 2.42, H···O 2.95, H···H 3.05, H···O 3.09, H···O 3.16, H···N 3.31", "gas's_Bader_charge": 0.0, "from_its_centre_to_the_untouched_film's_nearest_atom_Å": 2.45, "film's_largest_move_Å": "H 0.02", "film's_strain_energy_eV": 0.0, "film's_bonds_changed": "none", "gas's_atoms_from_its_centre_Å": "H -0.13 0.33 0.10; H 0.13 -0.33 -0.10", "film's_atoms_within_4_Å_of_that_centre": "H 1.80 1.41 -0.88; O -0.90 -2.60 1.48; O -1.78 -0.51 2.57; H -3.11 0.42 -0.54; N 2.80 1.59 -0.78; Si -0.65 -1.66 2.83; O 3.04 0.00 1.44; O 2.04 -2.59 1.02; N 1.09 -1.32 3.04; Si 3.68 0.28 -0.03; H -2.96 0.59 -2.31; C -3.49 0.07 -1.51; O -2.37 -2.87 -1.04; N 3.54 -1.34 -0.80; Si 2.50 -0.24 2.98"}}, "cell 5": {"energy_above_the_free_gas_eV": {"r²SCAN+rVV10": -0.14, "rev-vdW-DF2": -0.16, "PBE0-D3(BJ)": -0.16, "r²SCAN": -0.05}, "r²SCAN+rVV10": {"zero-point_energy_above_the_free_gas's_eV": 0.05, "gas's_wavenumbers_per_cm": ["soft", "soft", 150, 170, 260, 4340], "gas's_bonds_Å": [0.747], "nearest_contacts_Å": "H···H 2.84, H···O 2.88, H···N 3.13, H···N 3.19, H···N 3.31, H···O 3.38", "gas's_Bader_charge": 0.0, "from_its_centre_to_the_untouched_film's_nearest_atom_Å": 2.95, "film's_largest_move_Å": "H 0.12", "film's_strain_energy_eV": 0.0, "film's_bonds_changed": "none", "gas's_atoms_from_its_centre_Å": "H -0.32 -0.19 -0.05; H 0.32 0.19 0.05", "film's_atoms_within_4_Å_of_that_centre": "H -0.74 2.81 0.26; O 1.87 2.09 1.55; N 2.59 -1.22 1.79; O 0.19 -1.54 3.09; N 3.42 0.45 -0.21; O -0.29 1.87 2.92; N -1.55 -3.26 -0.18; N 2.82 -2.21 -0.74; N -1.33 3.40 0.86; Si 3.54 -1.19 0.40; Si 1.52 -2.31 2.54; O 0.66 -3.41 -1.50; Si 1.31 1.84 3.07; O 2.52 1.61 -2.50; Si -1.63 2.64 2.38; Si 3.36 1.79 0.91"}}}, "run_times": ["r²SCAN+rVV10 relaxation and vibrations of the free gas, in VASP (2 atoms): 198 s on 16 vCPUs (AMD EPYC).", "single points in r²SCAN+rVV10, then rev-vdW-DF2, then r²SCAN, then PBE0-D3(BJ), in VASP, 16 runs (2 to 124 atoms): 162 to 1,680 s each on 16 vCPUs (AMD EPYC, Intel Xeon).", "r²SCAN+rVV10 relaxation of the film alone, in VASP, 7 runs (122 atoms): 182 to 539 s each on 16 vCPUs (AMD EPYC, Intel Xeon).", "the search for sites and paths with the learned potential PET-MAD-S 1.6, 5 runs (124 atoms): 1,341 to 3,300 s each on 16 vCPUs (AMD EPYC, Intel Xeon).", "r²SCAN+rVV10 relaxation of the gas at a site, in VASP, 20 runs (124 atoms): 154 to 798 s each on 16 vCPUs (AMD EPYC, Intel Xeon).", "r²SCAN+rVV10 search for the saddle at a top, in VASP, 25 runs (124 atoms): 315 to 1,600 s each on 16 vCPUs (AMD EPYC, Intel Xeon).", "r²SCAN+rVV10 relaxations from both sides of the highest top, in VASP, 5 runs (124 atoms): 767 to 1,259 s each on 16 vCPUs (AMD EPYC, Intel Xeon).", "single points in r²SCAN+rVV10, in VASP, 10 runs (122 atoms): 192 to 465 s each on 16 vCPUs (AMD EPYC, Intel Xeon).", "r²SCAN+rVV10 vibrations of the gas in the held film, in VASP, 10 runs (124 atoms): 511 to 789 s each on 16 vCPUs (AMD EPYC, Intel Xeon)."]}